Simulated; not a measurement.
{"formula": "Hf3Fe2Rh", "space_group": "P4/mmm", "property": "magnetic ground state among collinear orders", "method": {"name": "r²SCAN", "program": "dft", "known_error": "On metals of V to Ni other than oxides and halides in our tests, it told rightly whether a magnet has a net moment or is an antiferromagnet in 82 of 96, made strong magnets' net moments 14% too large on average, and gave moments to 13 of 22 that have no magnetic order. Its competing phases and elements may have used any of our builds. Put on one zero, their energies agreed within 0.13 meV per atom in nine of ten, but about one magnetic run in fifty ended in another state."}, "notes": ["The moments are spins alone, and a site's is that within a sphere whose radius is about 0.4 of its atom's shortest bond.", "A label such as Hf1 counts that element's sites, in the structure's order.", "The values with spin–orbit coupling rest on a further run, with no atom moved and the spins started along c. All the others leave it out.", "The polarisation is averaged over about 0.1 eV.", "Moments that are too large can reverse the polarisation's sign, as they do in iron.", "r²SCAN puts the magnetic metals Cr, Fe and Co too low in energy beside many of their compounds, so one that has been made can seem unstable, most of all where that element is among its competing phases.", "In our tests r²SCAN made most magnetic metals' net moments too large, a few by over half. A weak moment can be several times too large, and even a large one may not be real."], "caution": "Some of these results are doubtful; see the notes after them.", "structure": {"cell": {"a": 3.175, "c": 9.603}, "sites": [["Hf", "1a", 0, 0, 0], ["Hf", "2g", 0, 0, 0.3234], ["Fe", "2h", 0.5, 0.5, 0.168], ["Rh", "1d", 0.5, 0.5, 0.5]], "relaxed_in": "r²SCAN", "starting_structure": "a calculated one from the Alexandria database"}, "values": {"magnetic_order": "ferromagnetic", "kind_of_order_is_decided_in_this_method": true, "net_moment_μB_per_formula_unit": 1.03, "magnetisation_T": 0.12, "site_moments_μB": {"Hf1": -0.33, "Hf2": -0.2, "Fe": 1.3}, "spin_polarisation_at_fermi_level_percent": 44, "with_spin_orbit": {"sizes_of_spin_moments_μB": {"Hf": {"from": 0.2, "to": 0.33}, "Fe": 1.38}, "net_spin_moment_μB_per_formula_unit": 1.18}, "without_it_on_the_same_k_points": {"sizes_of_spin_moments_μB": {"Hf": {"from": 0.2, "to": 0.33}, "Fe": 1.39}, "net_spin_moment_μB_per_formula_unit": 1.2}, "list_of_orders": [{"order": "parallel spins", "energy_meV_per_magnetic_atom": 0}, {"order": "spins opposed in none of the Fe–Fe pairs at 3.18 Å, all at 3.21 Å and all at 6.35 Å", "energy_meV_per_magnetic_atom": 17.1}, {"order": "spins opposed in none of the Fe–Fe pairs at 3.18 Å, all at 3.21 Å and none at 6.35 Å", "energy_meV_per_magnetic_atom": 18.0}, {"order": "spins opposed in half of the Fe–Fe pairs at 3.18 Å, none at 3.21 Å and none at 6.35 Å", "energy_meV_per_magnetic_atom": 18.9}, {"order": "spins opposed in all of the Fe–Fe pairs at 3.18 Å, none at 3.21 Å and none at 6.35 Å (1.0 μB on Fe)", "energy_meV_per_magnetic_atom": 85}]}, "ground_state": {"method": "r²SCAN", "program": "dft", "energy_above_hull_meV_per_atom": 32}, "notes_on_the_results": {"notes": ["By their coarse meshes of k-points, the list's energies can be several meV off.", "The opposed moments on Hf are too small to count in the order's name, and over 0.5 μB they would make it ferrimagnetic.", "This is the lowest state found from 20 collinear starts. The list's distances and energies, per Fe, are from rougher runs with fewer k-points, on the structure relaxed from parallel spins. With the two compared states relaxed and with the full k-points, the best other state lies 17.1 meV per Fe higher. The list leaves out further states, from +25 up."]}}